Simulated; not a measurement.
{"formula": "Sr2SnGe", "space_group": "P2_1/m", "property": "Mössbauer parameters", "of": {"nucleus": "119Sn"}, "method": {"name": "r²SCAN", "program": "dft", "known_error": "In our tests its isomer shifts missed 27 measured ones by 0.12 mm/s on average, and its splittings were typically a quarter off, and too large for tin(II)."}, "notes": ["The parameters are for atoms at rest. Velocities are for the γ ray of 23.87 keV. The splitting has the sign of eQVzz, for the excited level's tabulated quadrupole moment Q of −132 mb (Stone, IAEA, INDC(NDS)-0833, 2021).", "The isomer shift is against CaSnO₃ or SnO₂, from the density at the nucleus by a straight line that is fitted to the measured shifts of 27 sites. How well it ranks similar crystals hasn't been tested.", "Spin–orbit coupling is left out, which can move the gradients at and beside Sn. In our tests it moved some heavy elements' by next to nothing, and Bi's in Bi₂Se₃ by over half."], "structure": {"cell": {"a": 6.397, "b": 4.347, "c": 9.499, "beta": 105.3}, "sites": [["Sr", "2e", 0.1956, 0.25, 0.4261], ["Sr", "2e", 0.7142, 0.25, 0.9378], ["Sn", "2e", 0.6376, 0.25, 0.2853], ["Ge", "2e", 0.1352, 0.25, 0.7878]], "relaxed_in": "r²SCAN", "starting_structure": "a calculated one from the Alexandria database"}, "values": {"sites": {"Sn": {"isomer_shift_mm_per_s": 1.96, "quadrupole_splitting_mm_per_s": 1.88, "Vzz_1e21_V_per_m2": -21.2, "asymmetry": 0.66, "Vzz_axis": "at 90° to its shortest bond (to Ge)"}}}, "ground_state": {"method": "r²SCAN", "program": "dft", "energy_above_hull_meV_per_atom": 14, "magnetic_order": "none"}, "notes_on_the_results": {"notes": ["By Löwdin's projections, Sn's valence shell holds 1.31 s and 2.93 p electrons, of which the p orbital along the axis of Vzz holds 1.20 electrons, and the two across it 0.86 each on average. These counts move charge from anions to cations, so they compare only between sites with like neighbours, and to about 0.03 electron. In our tests such counts followed large changes of a gradient, but not always those of about 10%. In a few test crystals an s electron was worth about +3.6 mm/s of shift, and a p electron −0.4."]}, "run_times": {"this_property": ["r²SCAN single point with electric field gradients, 2 runs (8 atoms): 14 s (700 k-points) and 29 s (1,638 k-points) on 16 vCPUs (AMD EPYC).", "r²SCAN single point (8 atoms, 360 k-points): 15 s on 16 vCPUs (AMD EPYC).", "Together these used 15 vCPU-minutes."]}}